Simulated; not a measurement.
{"formula": "LaMnOTe2", "space_group": "C2/m", "property": "band gap", "method": {"name": "HSE06, without phonons or spin–orbit coupling", "program": "dft", "known_error": "In our tests HSE06 left no gap in two magnets that are measured to have one of about 1 eV or more."}, "notes": ["The calculation keeps the crystal's symmetry, so it could miss a gap that needs orbitals or charges to order, or atoms to pair.", "The remaining notes are on the crystal's structure and ground state.", "r²SCAN can give a metal moments that are too large, or that the real one lacks, and can choose the wrong order."], "structure": {"cell": {"a": 12.344, "b": 4.124, "c": 9.196, "beta": 90.41}, "sites": [["La", "4i", 0.2253, 0, 0.333], ["Mn", "2a", 0, 0, 0], ["Mn", "2d", 0, 0.5, 0.5], ["O", "4i", 0.3259, 0, 0.5553], ["Te", "4i", 0.0472, 0, 0.7027], ["Te", "4i", 0.3547, 0, 0.9682]], "relaxed_in": "r²SCAN", "starting_structure": "a guess, made by putting other elements into another crystal's structure, and relaxing or resizing it with learned potentials"}, "values": {"band_gap_eV": 0.0}, "ground_state": {"method": "r²SCAN", "program": "dft", "energy_above_hull_meV_per_atom": 61, "band_gap_eV": 0.0, "band_gap_with_spin_orbit_eV": 0.0, "magnetic_order": "ferromagnetic"}, "notes_on_the_results": {"notes": ["Neither spin has a gap at the Fermi level in HSE06."]}, "run_times": {"this_property": ["HSE06 single point with band energies, 2 runs (10 atoms, 81 k-points, bands at 12 k-points, spin-polarised): 13 to 14 min each on 16 vCPUs (AMD EPYC).", "PBEsol+U single point, 2 runs (10 atoms, 12 k-points, spin-polarised): 8 s each on 4 vCPUs (AMD EPYC).", "PBEsol+U search for the lowest filling of the orbitals (10 atoms, 12 k-points, spin-polarised, light settings): 18 s on 4 vCPUs (AMD EPYC).", "Together these used 7.1 vCPU-hours."]}}